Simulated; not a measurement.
{"formula": "SrCuGa2", "space_group": "Cmcm", "property": "optical response and colour of a metal", "method": {"name": "r²SCAN", "program": "dft", "known_error": "In our tests on 21 metals, its reflectance near 633 nm missed the measured one by 4 percentage points in the median, but by 19 to 28 in copper, TiN and AuAl₂, and in an earlier test by 38 in VN."}, "notes": ["The spectrum is that of independent particles, without local fields or spin–orbit coupling. The free electrons' damping isn't calculated, but taken as 0.1 eV. The transitions between bands are smeared by 0.1 eV, and their lifetimes, which would smooth peaks and dips, are left out.", "A reflectance is a flat surface's at normal incidence, and the colour is that of its mirror reflection in daylight. They and ε are means over polarisations. The film is free-standing and has that mean ε, and the sunlight is AM1.5G. The sphere is far smaller than the wavelength, and a value for a range is a mean over photon energy. The dip is the lowest clear local minimum from 390 to 750 nm, and its place is only rough.", "r²SCAN puts the filled d bands of Cu too high, so any transitions from them begin too low, in a true metal by some tenths of an eV.", "The lowest plasmon is taken as the first energy at which ε₁ rises through zero with an ε₂ under 2, or under 5 if that zero is sharp. The strongest peak of energy loss can lie far higher. Over 8 eV ε₁ often grazes zero, so the plasmon can be many eV wide, and another zero could have counted. Its energy hasn't been tested against measurement."], "values": {"unscreened_plasma_energy_of_free_electrons_eV": 4.84, "least_unscreened_plasma_energy_over_polarisations_eV": 4.09, "polarisation_of_plasmon_and_onset": "along c", "lowest_plasmon_eV": 12.14, "interband_onset_eV": null, "reflectance_percent": {"450 nm": 49, "550 nm": 46, "633 nm": 48, "650 nm": 48}, "permittivity_at_633_nm": {"ε1": -0.1, "ε2": 14}, "dip_in_reflectance": {"wavelength_nm": 530, "reflectance_percent": 46}, "interband_ε2": {"0.5 eV": 44, "0.75 eV": 26, "1 eV": 18, "1.25 eV": 17, "1.5 eV": 17, "2 eV": 13, "3 eV": 14, "5 eV": 5.0}, "plasmonic_quality_−ε1/ε2_at_633_nm": 0.01, "colour_CIELAB": {"L*": 74, "a*": 2, "b*": -2, "C*": 3}, "sunlight_absorbed_by_an_opaque_piece_percent": 43, "daylight_through_a_10_nm_film_percent": 31, "width_of_hyperbolic_range_eV": 0.0, "absorption_of_a_small_sphere_in_water_um2_per_um3": {"400 to 700 nm": 17, "700 to 1350 nm": 7.7}, "mean_interband_ε2_from_800_to_2500_nm": 23}, "structure": {"cell": {"a": 4.081, "b": 11.564, "c": 7.079}, "sites": [["Sr", "4c", 0, 0.0492, 0.25], ["Cu", "4c", 0, 0.7724, 0.25], ["Ga", "8f", 0, 0.3272, 0.0621]], "relaxed_in": "r²SCAN", "starting_structure": "a calculated one from the Alexandria database"}, "ground_state": {"method": "r²SCAN", "program": "dft", "energy_above_hull_meV_per_atom": 47, "magnetic_order": "none"}, "notes_on_the_results": {"notes": ["The free electrons' plasma energy is 4.84 eV (5.0 along a, 4.1 along b and 5.4 along c). The plasmon is given for light polarised along c, where the crystal conducts best. That polarisation's ε₁ first rises through zero at 1.86 eV, but with an ε₂ of 11 that is too damped to count as a plasmon. The lowest zero that is sharp, or has little loss, is the plasmon at 12.14 eV.", "For light polarised along c, the ε₂ of the transitions between bands is already over 1 at 0.3 eV, the lowest energy that is looked at, so no onset is given. A clear window, in which it stays under 1 just above the plasmon, is looked for only where the plasmon lies under 5 eV.", "At 633 nm, by axis, ε is 0.54 + 15i along a, −2.7 + 14i along b and 1.9 + 13i along c. Depending on the polarisation, it reflects 49% along a, 52% along b and 44% along c, a contrast of 8 points.", "The absorption of a small sphere of it in water has no strong, clear peak between 0.5 and 5 eV, but rises to 105 μm² per μm³ by 5 eV. The sphere's plasmon needs ε₁ near −3.5 and a small ε₂.", "From 2.60 eV to 3.64 eV, ε₁ is negative for one polarisation and positive for another, and that is the widest of several such stretches. But to count as hyperbolic it has to be larger in size than ε₂ in both, and no such range is 0.05 eV wide. Within that stretch it comes nearest at 2.82 eV, where ε is −1.9 + 18i along a, 2.2 + 9.5i along b and −4.9 + 21i along c."]}, "run_times": {"this_property": ["r²SCAN single point with independent-particle optics (8 atoms, 384 k-points, 115 bands, k·p interpolation between the k-points): 2.1 min on 4 vCPUs (AMD EPYC)."]}}